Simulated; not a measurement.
{"fragment": "Br", "formula": "Br", "covered_by": "Si*, 24 in the cell, or 17.6 a nm²", "face": "C54-TiSi₂(111)", "about": "Part of a network of reactions for the thermal atomic layer deposition of TiSi2 on itself. The slab was cut from the crystal at rev-vdW-DF2's lattice (a = 4.805, b = 8.267, c = 8.541 Å), and is 6.9 Å thick, with its lowest 42% of atoms held and Si outermost. In rev-vdW-DF2 it had the lowest surface energy of 26 endings of 9 low-index faces that aren't polar, each in its smallest cell, at chemical potentials midway between those of the film's equilibria with its two neighbouring solids. In rev-vdW-DF2's tests of this slab with Cl, CO and an adatom, a finer k-mesh than the energies' moved an energy of adsorption by up to 0.01 eV (1.1%), a wider cell (where the site was the same) by 0.006 eV (0.5%), and more held layers by 0.04 eV (3.5%), where the percentages are of those energies' mean size. The film is taken to be this form of the crystal, though it may grow in another, or be amorphous.", "method": "Plane-wave PAW DFT in our DFT code. rev-vdW-DF2 made the structures and vibrations, from starts that learned potentials proposed, and r²SCAN+rVV10, optB88-vdW and RPBE are single points on those structures. optB88-vdW is close kin to rev-vdW-DF2, so their agreement shows little. RPBE has no dispersion, so it binds large fragments too weakly, to the slab and to each other. A star marks what is adsorbed. Energies are electronic, with no zero-point energy unless they say so. PET-MAD ran with D3 dispersion. The slab is Ti24Si48, with its lowest 30 atoms held, in a cell of 1.36 nm² by 25 Å, with a dipole correction. Its k-mesh is 2×2 shifted for structures and 3×3 for energies, which are extrapolated from a Gaussian smearing of 0.2 eV. Each energy had a search for lower electronic states. rev-vdW-DF2's also tested for a magnet, and the other methods have spin only where it found one. In a bond or a structure the slab's atoms are marked (s) and the layer's (l), and z is from the slab's highest atom under the layer alone. Atoms count as bonded within 1.22 times the sum of their covalent radii plus 0.1 Å, and hollows of different stacking aren't told apart. Wavenumbers are with the slab held still, so by the reduced mass the stretch of a bond to one of its atoms is too low, by up to about half where that atom is much the lighter. The layer is held still too, so the stretch of a heavy atom's bond to one of its light atoms can be several times too low. The layer serves as the surface. Its atoms stay near their places in the lowest arrangement found in which all touch the slab, and none of the slab's moves by over about 1.8 Å. Each energy is taken against that layer alone. Whatever the equation names is added to the whole layer. Whether such a layer would form, or last at a process's temperature, isn't tested here.", "the_layer_alone_in_rev-vdW-DF2": {"copies_by_their_bonds": {"Si to 1 Si": 9, "Si to 2 Si and 1 Ti": 6, "Si to 4 Si and 2 Ti": 3, "Si to 3 Si and 2 Ti": 2, "Si to 2 Si": 1, "Si to 2 Si and 2 Ti": 1, "Si to 3 Si and 1 Ti": 1, "Si to 1 Si and 1 Ti": 1}, "contacts_of_bonding_length_between_copies": {"Si–Si": 41}, "it_rebuilds_the_face": "It moves atoms of the slab by up to about 1.1 Å."}, "known_errors": ["Against 9 binding energies of H, O and small molecules on Ru, Rh and Ir, derived from measurements, the mean absolute error was 0.33 eV (29% of the mean size) in rev-vdW-DF2, 0.49 (43%) in r²SCAN+rVV10, 0.33 (29%) in optB88-vdW and 0.29 (25%) in RPBE. In rev-vdW-DF2, all of them were too strong. RPBE's error is mostly that of NH₃ and two alkanes, which it binds too weakly or not at all. In rev-vdW-DF2, 7 differences between them of over 0.2 eV (0.61 on average) were 25% off, and 100% had the right sign. So rev-vdW-DF2 missed our pass mark (0.2 eV and 25%, with differences under 50% off and 85% right in sign). Trends between faces are barely tested. No measured case had a halogen, a precursor or a large ligand, or was on Mo or a compound.", "That check is of clean faces. Among spectators only two values were checked, water's binding among O on Ru and CO's barrier to burning among O on Rh (with 0.44 of a layer, against the measured 0.5), and the mean absolute error was 0.18 eV (20% of the mean size) in rev-vdW-DF2, 0.33 (37%) in r²SCAN+rVV10, 0.18 (21%) in optB88-vdW and 0.27 (30%) in RPBE. These are too few for a pass.", "A lower arrangement may exist. A fragment that is no step's reactant has seldom had such a start.", "Of 161 random states and tops on covered faces, a search twice as long from another seed found one lower by over 0.1 eV for 29 (18%), by 1.12 eV at most, and only a higher one for 25. It found one for 1 of the 2 that had none.", "In 14 random cases with no spin in the narrower cells, VASP's r²SCAN+rVV10 gave the saddles' heights over their two ends within 0.008 eV of this program's on average (1.0% of their mean size), and 0.04 eV at worst."], "search": "The learned potential PET-MAD relaxed 32 starts. Another learned potential relaxed the lowest again, with more starts. DFT relaxed 2 of the proposed structures.", "reaction": "Br(g) → Br*", "its_energy_eV": {"covered": {"rev-vdW-DF2": -3.41, "r²SCAN+rVV10": -3.45, "optB88-vdW": -3.55, "RPBE": -2.91, "range": "0.64 eV, 19% of their mean size (0.14 eV without RPBE)", "signs": "agree"}, "clean": {"rev-vdW-DF2": -2.87, "r²SCAN+rVV10": -2.9, "optB88-vdW": -2.84, "RPBE": -2.41}}, "rise_from_the_clean_face_eV": {"rev-vdW-DF2": -0.54, "r²SCAN+rVV10": -0.55, "optB88-vdW": -0.71, "RPBE": -0.5, "range": "0.21 eV, 37% of their mean size (0.17 eV without RPBE)", "signs": "agree"}, "in_rev-vdW-DF2": {"bonded": "Br to 1 Si", "bonded_on_the_clean_face": "Br to 1 Si and 1 Ti", "bonds_to_the_slab_Å": {"Br1–Si(l)": [2.27]}, "bader_charge_e": -0.65, "work_function_eV": {"the_layer_alone": 4.53, "with_it": 4.74}, "structure_Å": "Br1 0.00 0.00 4.14; Si(l) 0.97 0.42 2.13"}, "notes_on_the_results": {"doubts": ["Br* moves an atom of the slab or the layer by 1.14 Å, so it doesn't simply lie on the face as that was cut."]}, "run_times": ["a search for a fragment's layers with the learned potential PET-MAD (102 atoms): 2,171 s on 16 vCPUs (AMD EPYC).", "anneals by molecular dynamics, and relaxations with a learned potential, and not DFT (96 atoms): 147 s on one shared H100.", "relaxations with a learned potential, and not DFT, 2 runs (96 to 97 atoms): 1 to 6 s each on one shared H100.", "rev-vdW-DF2 relaxation of a slab in our DFT code, 7 runs (96 to 97 atoms): 86 to 304 s each on 16 vCPUs (AMD EPYC, Intel Xeon).", "rev-vdW-DF2 single point on a slab in our DFT code, with a search for lower electronic states, 4 runs (96 to 97 atoms): 23 to 548 s each on 16 vCPUs (AMD EPYC, Intel Xeon).", "a search for a fragment's poses with the learned potential PET-MAD (97 atoms): 91 s on 16 vCPUs (AMD EPYC).", "r²SCAN+rVV10 single point on a slab in our DFT code, with a search for lower electronic states, 2 runs (96 to 97 atoms): 120 to 128 s each on 16 vCPUs (AMD EPYC).", "optB88-vdW single point on a slab in our DFT code, with a search for lower electronic states, 2 runs (96 to 97 atoms): 44 to 63 s each on 16 vCPUs (AMD EPYC).", "RPBE single point on a slab in our DFT code, with a search for lower electronic states, 2 runs (96 to 97 atoms): 35 to 65 s each on 16 vCPUs (AMD EPYC, Intel Xeon).", "rev-vdW-DF2 force constants of an adsorbate by finite differences in our DFT code (97 atoms): 99 s on 16 vCPUs (AMD EPYC)."]}